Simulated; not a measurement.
{"formula": "Nb2Rh2GaSb", "space_group": "I-42d", "property": "second-order optical susceptibility", "method": {"name": "r²SCAN perturbation theory to third order, for the electrons at low frequency with the ions held", "program": "The DFT code, with our own scripts for the figures over directions", "known_error": "The error of these figures isn't known, since our tests against measurement counted no such run."}, "notes": ["The response has local fields but no excitons, and keeps r²SCAN's own gap, which is about 0.5 eV on its k-mesh, though a mesh can miss the band edges.", "A direction in square brackets is a lattice vector's.", "The values leave out spin–orbit coupling.", "The remaining notes are on the crystal's structure and ground state.", "In an intermetallic compound, boride, carbide or silicide of a transition metal, the gap in r²SCAN can be too wide as well as too narrow."], "caution": "Some of these results are doubtful; see the notes after them.", "structure": {"cell": {"a": 6.069, "c": 12.111}, "sites": [["Nb", "8c", 0, 0, 0.2441], ["Rh", "8d", 0.2461, 0.25, 0.125], ["Ga", "4a", 0, 0, 0], ["Sb", "4b", 0, 0, 0.5]], "relaxed_in": "r²SCAN", "starting_structure": "a calculated one from the Open Quantum Materials Database"}, "values": {"powder_d_pm_per_V": null, "largest_d_with_pump_and_harmonic_polarised_alike_pm_per_V": null}, "ground_state": {"method": "r²SCAN", "program": "dft", "energy_above_hull_meV_per_atom": 3, "magnetic_order": "none"}, "notes_on_the_results": {"notes": ["This run failed a check, so its figures are only in these notes, as calculated, and aren't given as values. In r²SCAN the least direct gap is only 0.51 eV, under our limit of 0.7 eV, below which a response of third order depends strongly on the gap, and may not be converged.", "d = χ⁽²⁾/2 in pm/V, with x, y and z along a, b and c: d₁₄ = −202, and symmetry gives the rest.", "Kurtz and Perry's root mean square over orientations, as for a powder, is 170 pm/V. With the pump and its harmonic polarised alike, d reaches 233 pm/V, along [221].", "The electrons' refractive index at low frequency is 4.670 for light polarised across c and 4.657 along it. Miller's ratio, the powder's d over the cube of the mean susceptibility of 20.8, is 0.019 pm/V. The run bounds its own numerical error at 0.17 pm/V in an entry of d."]}, "run_times": {"this_property": ["r²SCAN DFPT Raman tensors and χ⁽²⁾ with their ground state (12 atoms, 4×4×4 k-mesh, 7×7×7 k-mesh for the density and further k-points of its own for the field's response): 15 min on 16 vCPUs (Intel Xeon)."]}}